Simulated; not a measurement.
{"formula": "Ba2CoCl6", "space_group": "P2_1/c", "property": "orbital make-up of the electronic states", "method": {"name": "r²SCAN+U+rVV10 (U = 2.3 eV on Co), with Löwdin's projections of the states", "program": "our DFT code", "known_error": "In our tests on eleven compounds of Cr to Ni, VASP's U, which acts on other orbitals than our DFT code's, gave the d states 1 to 9 points more of the valence edge, in one made the lowest empty state another band's, and moved the d states' centre up by up to 0.4 eV and the anion's p down by up to 0.6 in the five where those were compared, while another choice of orbitals often changes a share by 10 to 60% of itself."}, "notes": ["Our DFT code projects the states on free atoms' orbitals, made orthogonal by Löwdin's method, and our own script averages over energy, so counts and shares are approximate.", "A shell's centre is the mean energy of the middle 80% of its filled states, over all its element's atoms, and its marks are the means around their 10% and 90% points. Its count includes its share of the bonds, so a formally empty shell has one too.", "Energies are from the valence-band top, and states are counted down to −12 eV, or −17 for Ba 5p and Cl 3p. A shell may have gaps between its marks, so its centre is a mean and needn't be a level. Weight in a distant band can pull a mark far out, and the centre too.", "The U lowers the filled states of the shell that it acts on and raises the empty ones, so these figures depend on its size.", "The shares of the highest filled and the lowest empty state are means over any states that are degenerate with them. Those within 0.3 eV can differ, since a flatter band nearby can outweigh that state.", "The rest of the states lies in shells that aren't named, such as most elements' outer s, or in no orbital, as between the atoms. Most metals' empty p shells aren't projected on, so their neighbours' counts and shares take in part of that weight.", "The empty d shell of Ba is projected on for the shares, and not for the counts.", "The d shell of Ba is wide enough to take in part of the neighbours' states, so its weight in the filled states can be too high.", "These states are calculated without spin–orbit coupling, which would split Ba 5p.", "The remaining notes are on the crystal's structure and ground state.", "In our tests on five chlorides and bromides, the gap in r²SCAN with a U was up to 1.5 eV too narrow.", "r²SCAN+U+rVV10 can choose the wrong magnetic order, or give one to a crystal that really has none."], "caution": "The crystal's structure or ground state is in some doubt; see the notes after the results.", "values": {"filled_shells": {"Ba 5p": {"electrons_per_atom": 6.0, "centre_eV": -10.85, "lower_mark_eV": -11.1, "upper_mark_eV": -10.6}, "Co 3d": {"electrons_per_atom": 7.2, "centre_eV": -2.87, "lower_mark_eV": -4.6, "upper_mark_eV": -0.4}, "Cl 3p": {"electrons_per_atom": 5.7, "centre_eV": -1.63, "lower_mark_eV": -3.3, "upper_mark_eV": -0.5}}, "shares_within_0.3_eV_of_the_valence_band_top_percent": {"Cl 3p": 75, "Co 3d": 22, "Ba 5d": 1, "the rest": 1}, "shares_within_0.3_eV_of_the_conduction_band_bottom_percent": {"Co 3d": 94, "Cl 3p": 3, "Ba 5d": 1, "the rest": 2}, "shares_of_the_highest_filled_state_percent": {"Cl 3p": 82, "Co 3d": 16, "Ba 5d": 1, "the rest": 1}, "shares_of_the_lowest_empty_state_percent": {"Co 3d": 94, "Cl 3p": 3, "Ba 5d": 1, "the rest": 2}}, "structure": {"cell": {"a": 9.058, "b": 8.08, "c": 15.588, "beta": 125.18}, "sites": [["Ba", "4e", 0.0257, 0.2204, 0.4055], ["Ba", "4e", 0.4332, 0.1061, 0.2961], ["Co", "4e", 0.2996, 0.6425, 0.4317], ["Cl", "4e", 0.0102, 0.0783, 0.2055], ["Cl", "4e", 0.2113, 0.1032, 0.6357], ["Cl", "4e", 0.249, 0.5679, 0.5701], ["Cl", "4e", 0.286, 0.5735, 0.961], ["Cl", "4e", 0.3634, 0.7304, 0.3034], ["Cl", "4e", 0.3695, 0.149, 0.9253]], "relaxed_in": "r²SCAN+U+rVV10 (U = 2.3 eV on Co)", "starting_structure": "a measured one from the Crystallography Open Database"}, "ground_state": {"method": "r²SCAN+U+rVV10", "program": "our DFT code", "energy_above_hull_meV_per_atom": 8, "magnetic_order": "antiferromagnetic", "kind_of_order_is_decided_in_this_method": false}, "notes_on_the_results": {"notes": ["The highest energy at which Ba 5p holds most of the states is −10.52 eV, and the next band begins 5.70 eV above that.", "The remaining notes are on the crystal's structure and ground state.", "The magnetic order is undecided, since the lowest states are too close to rank with confidence.", "The electrons with a U may settle in several states, and this is the lowest that a search found in this cell."]}, "run_times": {"this_property": ["Our DFT code, r²SCAN+U+rVV10 single point with density of states, 2 runs (36 atoms, 3×3×3 k-mesh, 210-point k-mesh for the density of states, spin-polarised): 6.8 to 8.7 min each on 16 vCPUs (AMD EPYC).", "Of these, the runs added for the analysis of the shells (methods run: r²SCAN+U+rVV10) used 1.8 vCPU-hours.", "Of these, the runs added for the analysis of the band edges (methods run: r²SCAN+U+rVV10) used 2.3 vCPU-hours.", "A calculation may also rest on runs that weren't added for it."]}}